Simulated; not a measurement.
{"formula": "Sr2BiAlO6", "space_group": "I4/m", "property": "orbital make-up of the electronic states", "method": {"name": "r²SCAN, with Löwdin's projections of the states", "program": "our DFT code", "known_error": "In our tests on 61 crystals, our DFT code and VASP agreed within 0.05 eV on a centre and 1 point on a share nine times in ten, but another choice of orbitals often changes a share by 10 to 60% of itself, and typically moves a centre by 0.1 eV, or by 0.3 for an early metal's d and 0.7 for a metal's p."}, "notes": ["Our DFT code projects the states on free atoms' orbitals, made orthogonal by Löwdin's method, and our own script averages over energy, so counts and shares are approximate.", "A shell's centre is the mean energy of the middle 80% of its filled states, over all its element's atoms, and its marks are the means around their 10% and 90% points. Its count includes its share of the bonds, so a formally empty shell has one too.", "What a shell has below the lowest energy that is counted, as in the 2s bands of N, O and F, is left out, so its count can be short.", "Energies are from the valence-band top, and states are counted down to −12 eV, or −17 for Bi 6s. A shell may have gaps between its marks, so its centre is a mean and needn't be a level. Weight in a distant band can pull a mark far out, and the centre too.", "The shares of the highest filled and the lowest empty state are means over any states that are degenerate with them. Those within 0.3 eV can differ, since a flatter band nearby can outweigh that state.", "The rest of the states lies in shells that aren't named, such as most elements' outer s, or in no orbital, as between the atoms. Most metals' empty p shells aren't projected on, so their neighbours' counts and shares take in part of that weight.", "The empty d shell of Sr is projected on for the shares, and not for the counts.", "The d shell of Sr is wide enough to take in part of the neighbours' states, so its weight in the filled states can be too high.", "These states are calculated without spin–orbit coupling, which would split Bi 6p.", "The remaining notes are on the crystal's structure and ground state.", "The gap in r²SCAN is typically 20 to 30% too narrow, by our tests."], "values": {"filled_shells": {"Bi 6s": {"electrons_per_atom": 0.9, "centre_eV": -9.08, "lower_mark_eV": -9.7, "upper_mark_eV": -7.7}, "Bi 6p": {"electrons_per_atom": 1.1, "centre_eV": -4.37, "lower_mark_eV": -5.7, "upper_mark_eV": -2.2}, "Al 3p": {"electrons_per_atom": 0.7, "centre_eV": -3.64, "lower_mark_eV": -6.1, "upper_mark_eV": -2.0}, "O 2p": {"electrons_per_atom": 5.2, "centre_eV": -1.89, "lower_mark_eV": -4.7, "upper_mark_eV": -0.5}}, "shares_within_0.3_eV_of_the_valence_band_top_percent": {"O 2p": 96, "Sr 4d": 2, "the rest": 1}, "shares_within_0.3_eV_of_the_conduction_band_bottom_percent": {"O 2p": 46, "Bi 6s": 28, "Sr 4d": 2, "Al 3p": 1, "the rest": 24}, "shares_of_the_highest_filled_state_percent": {"O 2p": 98, "Sr 4d": 2, "the rest": 1}, "shares_of_the_lowest_empty_state_percent": {"O 2p": 44, "Bi 6s": 27, "Sr 4d": 2, "the rest": 27}}, "structure": {"cell": {"a": 5.571, "c": 8.066}, "sites": [["Sr", "4d", 0, 0.5, 0.25], ["Bi", "2a", 0, 0, 0], ["Al", "2b", 0, 0, 0.5], ["O", "4e", 0, 0, 0.259], ["O", "8h", 0.2181, 0.3038, 0]], "relaxed_in": "r²SCAN", "starting_structure": "a calculated one from the Alexandria database"}, "ground_state": {"method": "r²SCAN", "program": "our DFT code", "energy_above_hull_meV_per_atom": 23, "magnetic_order": "none"}, "run_times": {"this_property": ["Our DFT code, r²SCAN single point with density of states, 2 runs (10 atoms, 6×6×6 k-mesh, 14×14×14 k-mesh for the density of states): 12 to 16 s each on 16 vCPUs (AMD EPYC).", "Of these, the runs added for the analysis of the shells (methods run: r²SCAN) used 3.2 vCPU-minutes.", "Of these, the runs added for the analysis of the band edges (methods run: r²SCAN) used 4.3 vCPU-minutes.", "A calculation may also rest on runs that weren't added for it."]}}